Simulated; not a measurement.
{"material": "ScIr₂ on GaN(000-1)", "family": "contacts to nitride semiconductors", "design": {"semiconductor": "GaN", "face": "(000-1)", "contact": "ScIr2"}, "name": "ScIr₂ on GaN(000-1)", "semiconductor": "GaN", "semiconductor_face": "(000-1)", "contact": "ScIr2", "contact_structure": "relaxed from COD 2310175", "contact_space_group": "Fd-3m", "spin": "none, so any magnetic order is left out", "terminating_element": null, "segregated_element": null, "method": "Periodic cells of alternating semiconductor and contact, each with two interfaces and its own orientation of the contact, which takes the strain. The learned potential PET-MAD chose each cell's endings and arrangement. Our DFT code then relaxed all but the semiconductor's middle in r²SCAN (PAW, 480 eV). A barrier joins r²SCAN's Fermi level to the bulk's HSE06 band edges through the electrostatic potential in that middle, with spin–orbit coupling in the valence edge. It is the named face's, and the interface energy is the mean of that face's and the opposite one's. The interface energy is against the bulk semiconductor and the strained contact, whose strain energy is the learned potential's, at the chemical potentials given, which are in the middle of any range that is left free, and against the pure element for any added atoms. That with no reservoir has each cell at the potentials that favour it least, of those that the two crystals allow. A relaxation has settled once its forces are under 0.12 eV/Å and the next step promises under 0.03 eV, or once they are under 0.35 eV/Å and two steps have gained under 0.03 eV.", "check_against_measurements": {"summary": "This method failed its comparison with measurements on such contacts. Against published electron barriers of 13 contacts on GaN and AlN, it was 1.16 eV off (root mean square), though studies of n-type and p-type layers differ by more than that among themselves. Within one study, the difference between two contacts was 1.00 eV off, which is worse than the 0.42 eV of predicting none. AlGaN₂, BN, most compounds and interface energies are unchecked. That comparison came before the search was made to favour stoichiometric faces, and a rerun of most of its cases was still worse than predicting none. The calculated gaps of GaN and AlN are 3.15 and 5.61 eV, against a measured 3.43 (Liu et al., MRS Proceedings) and 6.02 (Physical Review B 82, 075208, 2010). So these values are this method's, and aren't known to be a real contact's.", "properties": {}}, "notes": ["with one cell, the barrier is that of the arrangement found, and another search could give a different one", "on this polar face the barrier is rough, as the potential's slope in the semiconductor's middle is followed in a straight line to the face", "every interface is clean and at 0 K; the search lets the outer 3 to 4 Å of each crystal mix, which for a reactive metal can take up most or all of the contact, as that may be only 11 Å thick", "the search is short and can miss the lowest arrangement, and the barriers have no image lowering or band bending", "the k-mesh is shifted to leave out the zone's centre, so states at a band's very edge aren't sampled; a negative barrier means that the Fermi level lies in the band, and its size is rough", "VASP supplied the band edges' small steps from the k-mesh to the true extrema, and the spin–orbit shift", "in choosing the cells, any more or less N than a stoichiometric face has was priced at whichever end of the semiconductor's range of chemical potentials favours it least", "the search could add or remove outer atoms, so the element that meets the contact needn't be the one that usually ends this face"], "caution": "Some of these results are doubtful; see the notes after them.", "electron_barrier_eV": -0.69, "hole_barrier_eV": 3.84, "hse06_band_gap_eV": 3.15, "interface_energy_J_per_m2": 0.35, "interface_energy_with_no_reservoir_J_per_m2": 1.29, "values_are": "means over the cells", "cells_without_a_result": 0, "barrier_standard_error_eV": 0.27, "barrier_standard_error_is": "from the 0.27 eV by which such a contact's cells usually scatter", "chemical_potentials_against_the_elements_eV": {"Ga": -0.65, "N": -0.65, "Sc": -1.24, "Ir": -0.62}, "cells": [{"contact_face": "(111)", "contact_strains_percent": [6.1, 6.1], "area_angstrom2": 26.4, "formula": "Ga26Ir11N26Sc8", "electron_barrier_eV": -0.69, "hole_barrier_eV": 3.84, "interface_energy_J_per_m2": 0.35, "rough_electron_barrier_at_the_opposite_face_eV": 1.51, "k_mesh": [6, 6, 1], "largest_force_eV_per_angstrom": 0.051, "relaxation_settled": true, "thickest_mixed_layer_angstrom": 0.0, "contact_atoms": 19, "contact_atoms_over_3.6_angstrom_from_the_semiconductors": 12, "structure_from_the_learned_potential": {"lattice_angstrom": [[4.783, 2.761, 0.0], [-4.783, 2.761, 0.0], [-0.176, 1.714, 35.547]], "species": ["Sc", "Ir", "Ir", "Ir", "Sc", "Ga", "Ga", "N", "N", "Ga", "Ga", "Ga", "N", "N", "N", "Ga", "Ga", "Ga", "N", "N", "N", "Ga", "Ga", "Ga", "N", "N", "N", "Ga", "Ga", "Ga", "N", "N", "N", "Ga", "Ga", "Ga", "N", "N", "N", "Ga", "Ga", "Ga", "N", "N", "N", "Ga", "Ga", "Ga", "N", "N", "N", "Ga", "Ga", "Ga", "N", "N", "N", "Sc", "Sc", "Sc", "Ir", "Ir", "Ir", "Sc", "Ir", "Sc", "Ir", "Ir", "Ir", "Sc", "Ir"], "cartesian_positions_angstrom": [[0.163, 5.42, -14.544], [-2.192, 3.909, -13.224], [0.127, 2.548, -13.143], [2.662, 3.875, -12.7], [-4.428, 2.56, -11.399], [-1.532, 2.857, -10.963], [1.496, 2.626, -10.945], [0.012, 3.658, -10.092], [-3.155, 3.668, -10.095], [-0.002, 3.683, -8.198], [1.593, 0.916, -8.198], [-1.592, 0.916, -7.768], [1.579, 2.749, -7.492], [-1.595, 2.776, -7.488], [0.017, 5.511, -7.486], [-1.593, 2.786, -5.493], [0.023, -0.014, -5.49], [1.573, 2.748, -5.494], [-3.188, 3.681, -4.883], [3.188, 3.68, -4.922], [0.001, 3.68, -4.883], [-3.188, 3.682, -2.917], [3.188, 3.682, -2.917], [0.0, 3.682, -2.917], [-1.594, 2.761, -2.277], [0.0, 0.0, -2.277], [1.594, 2.761, -2.277], [-1.594, 2.761, -0.32], [0.0, 0.0, -0.32], [1.594, 2.761, -0.32], [-3.188, 3.682, 0.32], [3.188, 3.682, 0.32], [0.0, 3.682, 0.32], [-3.188, 3.682, 2.277], [3.188, 3.682, 2.277], [0.0, 3.682, 2.277], [-1.594, 2.761, 2.917], [0.0, 0.0, 2.917], [1.594, 2.761, 2.917], [-1.593, 2.764, 4.85], [0.001, 0.003, 4.85], [1.595, 2.765, 4.85], [-3.188, 3.685, 5.522], [3.189, 3.684, 5.522], [-0.001, 3.684, 5.522], [-1.592, 0.923, 7.438], [-0.004, 3.685, 7.438], [1.594, 0.928, 7.438], [-1.6, 2.762, 8.122], [1.593, 2.772, 8.121], [-4.779, 2.763, 8.121], [-1.639, 2.734, 10.023], [1.589, 2.823, 10.023], [-4.728, 2.745, 10.022], [1.596, 0.954, 10.814], [-0.024, 3.673, 10.815], [-1.57, 0.911, 10.819], [3.19, 1.85, 12.241], [-0.004, 1.846, 12.326], [1.586, 4.611, 13.246], [-1.004, 3.142, 14.416], [1.63, 2.013, 14.426], [4.153, 3.079, 14.436], [1.579, 4.426, 16.202], [-0.019, 1.928, 16.459], [-1.606, 4.422, 17.018], [-4.018, 3.011, 18.426], [-1.574, 1.497, 18.512], [0.857, 2.974, 18.637], [-1.629, 4.344, 20.087], [-3.129, 1.939, 20.554]]}, "structure_relaxed_in_r2scan": {"lattice_angstrom": [[4.783, 2.761, 0.0], [-4.783, 2.761, 0.0], [-0.187, 1.859, 35.466]], "species": ["Sc", "Ir", "Ir", "Ir", "Sc", "Ga", "Ga", "N", "N", "Ga", "Ga", "Ga", "N", "N", "N", "Ga", "Ga", "Ga", "N", "N", "N", "Ga", "Ga", "Ga", "N", "N", "N", "Ga", "Ga", "Ga", "N", "N", "N", "Ga", "Ga", "Ga", "N", "N", "N", "Ga", "Ga", "Ga", "N", "N", "N", "Ga", "Ga", "Ga", "N", "N", "N", "Ga", "Ga", "Ga", "N", "N", "N", "Sc", "Sc", "Sc", "Ir", "Ir", "Ir", "Sc", "Ir", "Sc", "Ir", "Ir", "Ir", "Sc", "Ir"], "cartesian_positions_angstrom": [[0.248, 5.335, -14.36], [-2.13, 3.779, -13.056], [0.163, 2.424, -12.991], [2.668, 3.78, -12.635], [-4.548, 2.569, -11.17], [-1.54, 2.652, -10.724], [1.561, 2.625, -10.766], [0.006, 3.604, -10.003], [-3.149, 3.617, -10.008], [-0.002, 3.68, -8.091], [1.595, 0.913, -8.091], [-1.593, 0.931, -8.171], [1.605, 2.764, -7.461], [-1.595, 2.755, -7.441], [-0.012, 5.527, -7.461], [-1.594, 2.754, -5.505], [-0.008, 0.004, -5.514], [1.602, 2.765, -5.515], [-3.191, 3.683, -4.862], [3.188, 3.681, -4.85], [0.002, 3.683, -4.862], [-3.188, 3.682, -2.917], [3.188, 3.682, -2.917], [0.0, 3.682, -2.917], [-1.594, 2.761, -2.277], [0.0, 0.0, -2.277], [1.594, 2.761, -2.277], [-1.594, 2.761, -0.32], [0.0, 0.0, -0.32], [1.594, 2.761, -0.32], [-3.188, 3.682, 0.32], [3.188, 3.682, 0.32], [0.0, 3.682, 0.32], [-3.188, 3.682, 2.277], [3.188, 3.682, 2.277], [0.0, 3.682, 2.277], [-1.594, 2.761, 2.917], [0.0, 0.0, 2.917], [1.594, 2.761, 2.917], [-1.594, 2.761, 4.859], [0.001, -0.0, 4.859], [1.595, 2.761, 4.859], [-3.188, 3.683, 5.512], [3.19, 3.681, 5.511], [-0.001, 3.681, 5.511], [-1.59, 0.918, 7.451], [-0.003, 3.679, 7.451], [1.596, 0.923, 7.452], [-1.599, 2.756, 8.103], [1.595, 2.769, 8.101], [-4.776, 2.757, 8.102], [-1.631, 2.731, 10.042], [1.589, 2.807, 10.038], [-4.737, 2.741, 10.039], [1.596, 0.96, 10.769], [-0.032, 3.662, 10.778], [-1.56, 0.896, 10.777], [3.188, 1.84, 12.332], [-0.006, 1.834, 12.41], [1.585, 4.604, 13.417], [-1.006, 3.117, 14.48], [1.617, 2.01, 14.478], [4.135, 3.079, 14.484], [1.52, 4.436, 16.315], [0.001, 1.912, 16.517], [-1.653, 4.438, 17.049], [-4.052, 3.022, 18.539], [-1.589, 1.466, 18.543], [0.823, 2.989, 18.68], [-1.598, 4.373, 20.149], [-3.066, 1.913, 20.603]]}}], "notes_on_the_results": {"notes": ["at electron barriers under 0.29 eV the Fermi level is inside r²SCAN's own conduction band, whose electrons may hold the barrier up", "the search could add or remove atoms at the chemical potentials given, as if from a reservoir, and the interface energy includes what that gained; had the two crystals been their only source, with pure elements left over, the same cells would give 1.29 J/m², or less if those elements reacted in turn"]}, "run_times": ["structure search with the learned potential PET-MAD, 2 runs (71 to 176 atoms): 437 to 1,163 s each on 16 vCPUs (AMD EPYC).", "r²SCAN relaxation in our DFT code (71 atoms): 281 s on 16 vCPUs (Intel Xeon).", "r²SCAN single point in our DFT code (71 atoms): 329 s on 16 vCPUs (Intel Xeon)."]}